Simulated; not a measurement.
{"formula": "ZnCr5Se8", "space_group": "F-43m", "property": "orbital make-up of the electronic states", "method": {"name": "r²SCAN, with Löwdin's projections of the states", "program": "our DFT code", "known_error": "In our tests on 61 crystals, our DFT code and VASP agreed within 0.05 eV on a centre and 1 point on a share nine times in ten, but another choice of orbitals often changes a share by 10 to 60% of itself, and typically moves a centre by 0.1 eV, or by 0.3 for an early metal's d and 0.7 for a metal's p."}, "notes": ["Our DFT code projects the states on free atoms' orbitals, made orthogonal by Löwdin's method, and our own script averages over energy, so counts and shares are approximate.", "A shell's centre is the mean energy of the middle 80% of its filled states, over all its element's atoms, and its marks are the means around their 10% and 90% points. Its count includes its share of the bonds, so a formally empty shell has one too.", "In our tests against measurement (in arXiv:1505.05245 and arXiv:2007.11150), r²SCAN put the d states of Zn and Cd 1.6 to 3.2 eV too high.", "Energies are from the Fermi level, and states are counted down to −17 eV. A shell may have gaps between its marks, so its centre is a mean and needn't be a level. Weight in a distant band can pull a mark far out, and the centre too.", "Densities of states are of both spins, and are converged to about 5%, except beside narrow peaks and in dips. Those at the Fermi level are averaged over about 0.1 eV, so beside a steep edge they take in its tail.", "The rest of the states lies in shells that aren't named, such as most elements' outer s, or in no orbital, as between the atoms. Most metals' empty p shells aren't projected on, so their neighbours' counts and shares take in part of that weight.", "These states are calculated without spin–orbit coupling, which would split Se 4p.", "The remaining notes are on the crystal's structure and ground state.", "Without a U, r²SCAN can turn an insulating sulfide or selenide with moments into a metal, as r²SCAN did GaV₄S₈ in our tests, though most such metals had no gap in HSE06 either.", "r²SCAN can give a metal moments that are too large, or that the real one lacks, and can choose the wrong order.", "r²SCAN's large moments on Cr made several metals' volumes over 5% too large in our tests."], "caution": "The crystal's structure or ground state is in some doubt; see the notes after the results.", "values": {"filled_shells": {"Zn 3d": {"electrons_per_atom": 10.0, "centre_eV": -7.33, "lower_mark_eV": -7.4, "upper_mark_eV": -7.0}, "Cr 3d": {"electrons_per_atom": 4.7, "centre_eV": -2.32, "lower_mark_eV": -4.7, "upper_mark_eV": -0.9}, "Se 4p": {"electrons_per_atom": 4.7, "centre_eV": -3.25, "lower_mark_eV": -5.2, "upper_mark_eV": -1.4}}, "states_at_the_fermi_level_per_eV_per_atom": 0.4, "mean_states_per_eV_per_atom_in_ranges_from_the_fermi_level": {"−1.5 to 0 eV": 0.43, "−0.3 to 0 eV": 0.45, "0 to 0.3 eV": 0.22, "0 to 1.5 eV": 0.22}, "shares_at_the_fermi_level_percent": {"Cr 3d": 55, "Se 4p": 38, "the rest": 7}, "states_at_the_fermi_level_per_eV_per_atom_of_its_element": {"Zn 3d": 0.008, "Cr 3d": 0.62, "Se 4p": 0.27}}, "structure": {"cell": {"a": 10.573}, "sites": [["Zn", "4a", 0, 0, 0], ["Cr", "4c", 0.25, 0.25, 0.25], ["Cr", "16e", 0.625, 0.625, 0.625], ["Se", "16e", 0.3847, 0.3847, 0.3847], ["Se", "16e", 0.8656, 0.8656, 0.8656]], "relaxed_in": "r²SCAN", "starting_structure": "a calculated one from the Alexandria database"}, "ground_state": {"method": "r²SCAN", "program": "our DFT code", "energy_above_hull_meV_per_atom": 27, "magnetic_order": "ferromagnetic"}, "notes_on_the_results": {"notes": ["Within 1.5 eV of the Fermi level the density of states, per eV and atom and averaged over about 0.1 eV, is highest (1.10) at the lower end of that range. Unaveraged, it is under 0.002, as in a gap or a very light band, from about +0.38 to +0.68 eV.", "The remaining notes are on the crystal's structure and ground state.", "The gap depends on the magnetic order: on the k-points of the final runs in r²SCAN, an order with opposed spins at +19.4 meV per Cr has a gap of about 0.4 eV, where the given order has none.", "The Cr ions lie on a symmetry axis and, by a rough count from the net moment, may have their d level partly filled, and no run started from a Jahn–Teller distortion that alternates from ion to ion. So r²SCAN could have missed a gap that needs such a distortion, or an order of the orbitals or charges.", "The ground state's Fermi level lies about 0.4 eV below a gap of about 0.3 eV, with 1 hole between them for every 14 atoms."]}, "run_times": {"this_property": ["Our DFT code, r²SCAN single point with density of states (14 atoms, 6×6×6 k-mesh, 11×11×11 k-mesh for the density of states, spin-polarised): 57 s on 16 vCPUs (AMD EPYC)."]}}